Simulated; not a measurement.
{"molecule": "WF5(OH)", "what": "How pentafluoro(hydroxo)tungsten ionises, takes up an electron and breaks into ions, in the gas", "formula": "HF5OW", "ligands": {"OH": "hydroxo"}, "about": "Each species is calculated as one molecule in vacuum, in its lowest form found. Molecules are chosen to fill series, and some have never been made.", "series": ["The ions of WF5X, in the gas", "The ions of WFₙ(OH), in the gas", "Ions by the loss of F from WF5X, in the gas", "Ions by the loss of F from WFₙ(OH), in the gas", "Ions by the loss of X from WF5X, in the gas", "Ions by the loss of OH from WFₙ(OH), in the gas"], "method": {"program": "PySCF 2.15.1, with density fitting. Our own code converges most of its orbitals, by direct minimisation, moves the atoms, and does some of its sums in a faster order.", "structures": "Relaxed in ωB97X-D3(BJ) and def2-TZVP (def2-SVP on C and H past 12 atoms), with core potentials beyond Kr, and with diffuse s and p functions for an anion. Differences of its forces gave the harmonic vibrations. Hirshfeld's charges and spins rest on spherical, spin-restricted Hartree–Fock atoms in their ground configurations, with fractional fillings.", "search": "A neutral's shapes, conformers and spins were searched with the learned potential OrbMol-v2, and then with DFT. Each ion was relaxed in its likely spins, first in def2-SVP, from the neutral's structure, from forms that the potential proposed and, with up to 8 atoms, from stretched and bent ones. It's the lowest form that any start reached, even if its bonds changed. Other isomers weren't searched for, and may lie lower.", "energies": "Differences of single points on those structures, with all electrons and scalar relativity (X2C), in x2c-TZVPPall with diffuse s, p and d functions (on H, x2c-TZVPall with a diffuse s). Each electronic state is the lowest found in ωB97X-D3(BJ), and the other methods start from it. Open shells are unrestricted, and so is a singlet where that was found to lower it. The main method is ωB97M-V, whose VV10 term is added after convergence, and B2GP-PLYP is a double hybrid. Each species has the spin that is lowest in ωB97M-V, unless all three other functionals put another lower. PBE0, and r²SCAN more so, tend to spread a hole or an extra electron too widely, which makes such ions too stable. An anion counts only if it holds its electron, in ωB97M-V and at its own structure, since the energy of one that doesn't depends on the basis.", "CCSD(T)": "On BHandHLYP's determinant of the same state, in x2c-QZVPPall with diffuse s to f functions (on H, x2c-TZVPPall with diffuse s and p). The empty orbitals are cut to the natural ones with fillings over about 10⁻⁴, and MP2 adds the rest. The valence is correlated, with the outer core of groups 1 to 12 and the filled d shell of groups 13 and 14. It isn't extrapolated to a complete basis.", "shared_terms": "Every method's value includes the same spin–orbit shift, from two-component X2C with Boettger's screening, in a split-valence basis, with 30% exact and 70% non-collinear Slater exchange, whose spin part is scaled where a transition metal's spin would otherwise change. In tests that scaling itself lowered a state by up to 0.14 eV (2% of an ionisation energy), and which states had it isn't recorded. The shift can also miss much of a degenerate level's lowering, which matters most in small radicals of heavy metals. Adiabatic values and thresholds are for 0 K, with the same unscaled zero-point energies. Vertical ones have none. An affinity is positive where the anion lies below the neutral.", "neutrals_whose_search_was_refined_in_PBE0-D3(BJ)_in_dft": ["WF5(OH)", "WF4(OH)", "WF5", "OH"]}, "checks_against_measurements": ["On 24 measured vertical ionisation energies of transition metals' compounds (d⁰ and d¹⁰ halides and oxides, metallocenes and two carbonyls), ωB97M-V is off by a mean of 0.22 eV (2.3%), which passes the limit of 5% that was set beforehand, as do its trends. It had no case like this one, so this counts as unchecked.", "On 23 measured adiabatic ionisation energies of transition metals' compounds (small oxides, carbonyls, Cp compounds and three monofluorides), ωB97M-V is off by a mean of 0.22 eV (2.9%), which passes the limit of 5% that was set beforehand, as do its trends. It had no case like this one, so this counts as unchecked.", "On 36 measured adiabatic electron affinities of transition metals' compounds (mostly oxides and carbonyls, with only two halides), ωB97M-V is off by a mean of 0.20 eV (9.8%), which passes the limit of 12% that was set beforehand, as do its trends. It had no case like this one, so this counts as unchecked.", "On 14 measured vertical detachment energies (two thirds of them of metal halides' closed-shell anions), ωB97M-V is off by a mean of 0.13 eV (2.7%), but that is too few to judge. It gave no value for 1 more. Its mean signed error is -2.0%, and its largest is 0.22 eV. Its differences between related molecules are 17% off, and 5 of the 5 that are clearly not zero have the right sign. The other methods' mean errors are PBE0-D3(BJ) 11.1% on 14, r²SCAN-D4 15.0% on 14, B2GP-PLYP-D3(BJ) 5.4% on 14, CCSD(T) 1.2% on 14.", "On 16 measured thresholds of dissociative ionisation (of halomethanes, three hydrides and three carbonyls), ωB97M-V is off by a mean of 0.25 eV (2.1%), which passes the limit of 3% that was set beforehand, as do its trends. It had no case like this one, so this counts as unchecked.", "Vertical affinities and the other thresholds have no check of their own."], "check_of_the_search": "120 of these molecules, of up to 25 atoms, were drawn at random and calculated again from other starts, with twice the search. Of 63 main-group ones, 59 kept their ionisation energies and adiabatic affinity within 0.05 eV (about 0.5% of an ionisation energy), and in 1 a value changed by over 0.2 eV or only one search found the ion. Of 57 with a transition metal, 54 kept their ionisation energies and adiabatic affinity within 0.05 eV (about 0.5% of an ionisation energy), and in none a value changed by over 0.2 eV or only one search found the ion.", "check_in_a_second_code": "Psi4 1.11 repeated ωB97M-V's single points for 56 small molecules drawn at random, from its own first guess and with no search for the electronic state. Of 99 adiabatic ionisation energies and affinities, 88 agree within 0.02 eV (about 0.2% of an ionisation energy, or 1% of an affinity), and 9 differ by over 0.1 eV. In 8 of those Psi4's total energies are the higher, as they would be if it stopped in a higher state. The median difference is 0.3 meV. ", "doubts": ["Some of these results are doubtful; see the notes after them."], "ionisation": {"vertical_ionisation_energy": {"eV": {"ωB97M-V": 13.8, "PBE0-D3(BJ)": 13.56, "r²SCAN-D4": 13.14, "B2GP-PLYP-D3(BJ)": 13.83, "CCSD(T)": 13.88}, "agreement": "They agree on its sign, and span 0.74 eV (5% of ωB97M-V's).", "of_which_eV": {"spin–orbit": 0.0}}, "adiabatic_ionisation_energy": {"eV": {"ωB97M-V": 11.91, "PBE0-D3(BJ)": 11.83, "r²SCAN-D4": 11.77, "B2GP-PLYP-D3(BJ)": 11.94, "CCSD(T)": 11.99}, "agreement": "They agree on its sign, and span 0.22 eV (2% of ωB97M-V's).", "of_which_eV": {"zero-point": -0.02, "spin–orbit": -0.01}}, "the_ion's_relaxation_from_the_neutral's_structure_in_ωB97M-V_eV": -1.86, "the_orbital_that_is_emptied_in_ωB97M-V": {"percent_on": {"O 2p": 74, "F 2p": 23}, "rms_radius_Å": 1.4, "without_that_electron_it_is_a": "doublet"}}, "attachment": {"vertical_electron_affinity": {"eV": {"ωB97M-V": 2.19, "PBE0-D3(BJ)": 2.0, "r²SCAN-D4": 1.64, "B2GP-PLYP-D3(BJ)": 1.98, "CCSD(T)": 2.11}, "agreement": "They agree on its sign, and span 0.55 eV (25% of ωB97M-V's).", "of_which_eV": {"spin–orbit": 0.17}}, "adiabatic_electron_affinity": {"eV": {"ωB97M-V": 2.83, "PBE0-D3(BJ)": 2.6, "r²SCAN-D4": 2.31, "B2GP-PLYP-D3(BJ)": 2.64, "CCSD(T)": 2.81}, "agreement": "They agree on its sign, and span 0.52 eV (18% of ωB97M-V's).", "of_which_eV": {"zero-point": 0.03, "spin–orbit": 0.07}}, "anion's_vertical_detachment_energy": {"eV": {"ωB97M-V": 3.55, "PBE0-D3(BJ)": 3.32, "r²SCAN-D4": 2.9, "B2GP-PLYP-D3(BJ)": 3.27, "CCSD(T)": 3.43}, "agreement": "They agree on its sign, and span 0.65 eV (18% of ωB97M-V's).", "of_which_eV": {"spin–orbit": 0.11}}, "the_ion's_relaxation_from_the_neutral's_structure_in_ωB97M-V_eV": -0.72, "the_extra_electron's_orbital_in_the_relaxed_anion_in_ωB97M-V": {"percent_on": {"W 5d": 67, "F 2p": 21, "beyond the free atoms' filled and partly filled shells": 6}, "rms_radius_Å": 1.4, "without_that_electron_it_is_a": "singlet"}}, "breaking": {"a_threshold_is": "The least energy that an electron has to bring, for two parts at rest in their lowest forms. An ion can appear later than that, since no barrier or rate of breaking is calculated, and attachment happens only at the molecule's resonances, which aren't calculated either. A negative threshold means that the step gives out energy. To break a bond into neutrals or an ion pair, an electron usually has to excite the molecule first, which can take several eV more than the energy given. Only the breaks that are listed were calculated, and another, such as one within a ligand or the loss of H2 or HX, may need less.", "breaks": [{"parts": [{"species": "WF4(OH)", "name": "tetrafluoro(hydroxo)tungsten", "spins": {"WF4(OH)": "doublet", "WF4(OH)⁺": "singlet", "WF4(OH)⁻": "triplet"}, "in_ωB97M-V_eV": {"adiabatic ionisation energy": 8.6, "adiabatic electron affinity": 1.94}}, {"species": "F", "name": "fluorine atom", "spins": {"F": "doublet", "F⁺": "triplet", "F⁻": "singlet"}, "in_ωB97M-V_eV": {"adiabatic ionisation energy": 17.43, "adiabatic electron affinity": 3.34}}], "thresholds": [{"bond dissociation energy at 0 K": "WF5(OH) → WF4(OH) + F", "eV": {"ωB97M-V": 4.68, "PBE0-D3(BJ)": 4.71, "r²SCAN-D4": 5.14, "B2GP-PLYP-D3(BJ)": 4.82, "CCSD(T)": 4.76}, "agreement": "They agree on its sign, and span 0.46 eV (10% of ωB97M-V's).", "of_which_eV": {"zero-point": -0.05, "spin–orbit": -0.06}}, {"dissociative ionisation": "e⁻ + WF5(OH) → WF4(OH)⁺ + F + 2 e⁻", "eV": {"ωB97M-V": 13.29, "PBE0-D3(BJ)": 13.17, "r²SCAN-D4": 13.35, "B2GP-PLYP-D3(BJ)": 13.26, "CCSD(T)": 13.34}, "agreement": "They agree on its sign, and span 0.18 eV (1% of ωB97M-V's).", "of_which_eV": {"zero-point": -0.08, "spin–orbit": -0.04}, "dissociation_energy_of_WF5(OH)⁺_into_these_in_ωB97M-V_eV": 1.37}, {"dissociative ionisation": "e⁻ + WF5(OH) → WF4(OH) + F⁺ + 2 e⁻", "eV": {"ωB97M-V": 22.11, "PBE0-D3(BJ)": 22.14, "r²SCAN-D4": 22.67, "B2GP-PLYP-D3(BJ)": 22.19, "CCSD(T)": 22.08}, "agreement": "They agree on its sign, and span 0.59 eV (3% of ωB97M-V's).", "of_which_eV": {"zero-point": -0.05, "spin–orbit": -0.06}, "dissociation_energy_of_WF5(OH)⁺_into_these_in_ωB97M-V_eV": 10.2}, {"dissociative attachment": "e⁻ + WF5(OH) → WF4(OH)⁻ + F", "eV": {"ωB97M-V": 2.74, "PBE0-D3(BJ)": 2.95, "r²SCAN-D4": 3.59, "B2GP-PLYP-D3(BJ)": 3.0, "CCSD(T)": 2.81}, "agreement": "They agree on its sign, and span 0.85 eV (31% of ωB97M-V's).", "of_which_eV": {"zero-point": -0.1, "spin–orbit": -0.03}, "dissociation_energy_of_WF5(OH)⁻_into_these_in_ωB97M-V_eV": 5.58}, {"dissociative attachment": "e⁻ + WF5(OH) → WF4(OH) + F⁻", "eV": {"ωB97M-V": 1.35, "PBE0-D3(BJ)": 1.49, "r²SCAN-D4": 1.86, "B2GP-PLYP-D3(BJ)": 1.47, "CCSD(T)": 1.41}, "agreement": "They agree on its sign, and span 0.51 eV (38% of ωB97M-V's).", "of_which_eV": {"zero-point": -0.05, "spin–orbit": -0.06}, "dissociation_energy_of_WF5(OH)⁻_into_these_in_ωB97M-V_eV": 4.18}, {"ion pair": "e⁻ + WF5(OH) → WF4(OH)⁺ + F⁻ + e⁻", "eV": {"ωB97M-V": 9.95, "PBE0-D3(BJ)": 9.95, "r²SCAN-D4": 10.07, "B2GP-PLYP-D3(BJ)": 9.91, "CCSD(T)": 10.0}, "agreement": "They agree on its sign, and span 0.16 eV (2% of ωB97M-V's).", "of_which_eV": {"zero-point": -0.08, "spin–orbit": -0.04}}]}, {"parts": [{"species": "WF5", "name": "tungsten pentafluoride", "spins": {"WF5": "doublet", "WF5⁺": "singlet", "WF5⁻": "triplet"}, "in_ωB97M-V_eV": {"adiabatic ionisation energy": 9.18, "adiabatic electron affinity": 2.35}}, {"species": "OH", "name": "hydroxyl radical", "spins": {"OH": "doublet", "OH⁺": "triplet", "OH⁻": "singlet"}, "in_ωB97M-V_eV": {"adiabatic ionisation energy": 12.98, "adiabatic electron affinity": 1.7}}], "thresholds": [{"bond dissociation energy at 0 K": "WF5(OH) → WF5 + OH", "eV": {"ωB97M-V": 3.99, "PBE0-D3(BJ)": 4.06, "r²SCAN-D4": 4.39, "B2GP-PLYP-D3(BJ)": 4.19, "CCSD(T)": 4.12}, "agreement": "They agree on its sign, and span 0.40 eV (10% of ωB97M-V's).", "of_which_eV": {"zero-point": -0.16, "spin–orbit": -0.1}}, {"dissociative ionisation": "e⁻ + WF5(OH) → WF5⁺ + OH + 2 e⁻", "eV": {"ωB97M-V": 13.17, "PBE0-D3(BJ)": 13.06, "r²SCAN-D4": 13.09, "B2GP-PLYP-D3(BJ)": 13.18, "CCSD(T)": 13.23}, "agreement": "They agree on its sign, and span 0.17 eV (1% of ωB97M-V's).", "of_which_eV": {"zero-point": -0.1, "spin–orbit": -0.03}, "dissociation_energy_of_WF5(OH)⁺_into_these_in_ωB97M-V_eV": 1.26}, {"dissociative ionisation": "e⁻ + WF5(OH) → WF5 + OH⁺ + 2 e⁻", "eV": {"ωB97M-V": 16.97, "PBE0-D3(BJ)": 17.01, "r²SCAN-D4": 17.39, "B2GP-PLYP-D3(BJ)": 17.12, "CCSD(T)": 17.04}, "agreement": "They agree on its sign, and span 0.42 eV (2% of ωB97M-V's).", "of_which_eV": {"zero-point": -0.2, "spin–orbit": -0.1}, "dissociation_energy_of_WF5(OH)⁺_into_these_in_ωB97M-V_eV": 5.05}, {"dissociative attachment": "e⁻ + WF5(OH) → WF5⁻ + OH", "eV": {"ωB97M-V": 1.65, "PBE0-D3(BJ)": 1.81, "r²SCAN-D4": 2.27, "B2GP-PLYP-D3(BJ)": 1.92, "CCSD(T)": 1.73}, "agreement": "They agree on its sign, and span 0.62 eV (38% of ωB97M-V's).", "of_which_eV": {"zero-point": -0.19, "spin–orbit": -0.04}, "dissociation_energy_of_WF5(OH)⁻_into_these_in_ωB97M-V_eV": 4.48}, {"dissociative attachment": "e⁻ + WF5(OH) → WF5 + OH⁻", "eV": {"ωB97M-V": 2.29, "PBE0-D3(BJ)": 2.48, "r²SCAN-D4": 2.78, "B2GP-PLYP-D3(BJ)": 2.45, "CCSD(T)": 2.34}, "agreement": "They agree on its sign, and span 0.49 eV (21% of ωB97M-V's).", "of_which_eV": {"zero-point": -0.16, "spin–orbit": -0.1}, "dissociation_energy_of_WF5(OH)⁻_into_these_in_ωB97M-V_eV": 5.12}, {"ion pair": "e⁻ + WF5(OH) → WF5⁺ + OH⁻ + e⁻", "eV": {"ωB97M-V": 11.47, "PBE0-D3(BJ)": 11.49, "r²SCAN-D4": 11.48, "B2GP-PLYP-D3(BJ)": 11.45, "CCSD(T)": 11.45}, "agreement": "They agree on its sign, and span 0.04 eV (0% of ωB97M-V's).", "of_which_eV": {"zero-point": -0.1, "spin–orbit": -0.03}}]}], "notes": ["In ωB97M-V the lowest dissociative ionisation here is e⁻ + WF5(OH) → WF5⁺ + OH + 2 e⁻, at 13.17 eV. It's the lowest in the other methods too.", "In ωB97M-V the lowest dissociative attachment here is e⁻ + WF5(OH) → WF4(OH) + F⁻, at 1.35 eV. It's the lowest in the other methods too."]}, "structures": [{"species": "WF5(OH)", "spin": "singlet", "in_ωB97X-D3(BJ)": {"parts": [{"part": "W", "count": 1, "Hirshfeld_charge_e": 0.96}, {"part": "F", "count": 5, "distances_Å": {"W–F": 1.846}, "Hirshfeld_charge_e": -0.18}, {"part": "OH", "count": 1, "distances_Å": {"W–O": 1.832}, "Hirshfeld_charge_e": -0.03}], "angles_degrees": {"F–W–F": [87, 89, 91, 92, 174, 179], "F–W–O": [89, 93, 175]}, "zero_point_energy_eV": 0.685, "harmonic_wavenumbers_cm⁻¹": "116 118 152 198 227 267 303 315 324 368 412 662 670 701 707 742 821 3941", "atoms_Å": "W 0.000 0.000 0.000; F -0.660 -0.245 -1.707; F 1.290 -1.299 -0.285; F 1.203 1.195 -0.730; F -1.252 1.322 0.265; F 0.729 0.398 1.649; O -1.089 -1.297 0.701; H -1.182 -2.225 0.920"}}, {"species": "WF5(OH)⁺", "spin": "doublet", "⟨S²⟩_in_ωB97M-V": 0.75, "starts_relaxed": {"by the learned potential": 20, "by DFT": 6}, "in_ωB97X-D3(BJ)": {"parts": [{"part": "W", "count": 1, "Hirshfeld_charge_e": 1.12, "Hirshfeld_spin": 0.01}, {"part": "F", "count": 4, "distances_Å": {"W–F": 1.808}, "Hirshfeld_charge_e": -0.1, "Hirshfeld_spin": 0.02}, {"part": "F", "count": 1, "distances_Å": {"W–F": 1.776}, "Hirshfeld_charge_e": -0.04, "Hirshfeld_spin": 0.0}, {"part": "OH", "count": 1, "distances_Å": {"W–O": 2.247}, "Hirshfeld_charge_e": 0.32, "Hirshfeld_spin": 0.96}], "angles_degrees": {"F–W–F": [88, 89, 97, 98, 102, 155, 164], "F–W–O": [78, 81, 83, 179]}, "zero_point_energy_eV": 0.664, "harmonic_wavenumbers_cm⁻¹": "118 148 165 188 232 245 246 250 266 343 345 646 728 772 778 804 831 3609", "atoms_Å": "W 0.000 0.000 0.000; F -0.765 -0.627 -1.513; F 1.097 -1.445 -0.035; F 1.163 1.187 -0.627; F -1.409 1.106 0.205; F 0.277 0.088 1.784; O -1.490 -1.485 0.791; H -1.255 -2.436 0.907"}}, {"species": "WF5(OH)⁻", "spin": "doublet", "⟨S²⟩_in_ωB97M-V": 0.75, "starts_relaxed": {"by the learned potential": 20, "by DFT": 6}, "in_ωB97X-D3(BJ)": {"parts": [{"part": "W", "count": 1, "Hirshfeld_charge_e": 0.66, "Hirshfeld_spin": 0.79}, {"part": "F", "count": 2, "distances_Å": {"W–F": 1.876}, "Hirshfeld_charge_e": -0.25, "Hirshfeld_spin": 0.0}, {"part": "F", "count": 1, "distances_Å": {"W–F": 1.919}, "Hirshfeld_charge_e": -0.29, "Hirshfeld_spin": 0.06}, {"part": "F", "count": 2, "distances_Å": {"W–F": 1.939}, "Hirshfeld_charge_e": -0.31, "Hirshfeld_spin": 0.05}, {"part": "OH", "count": 1, "distances_Å": {"W–O": 1.937}, "Hirshfeld_charge_e": -0.24, "Hirshfeld_spin": 0.05}], "angles_degrees": {"F–W–F": [87, 89, 90, 91, 92, 175, 178], "F–W–O": [87, 91, 92, 93, 179]}, "zero_point_energy_eV": 0.656, "harmonic_wavenumbers_cm⁻¹": "118 156 182 197 200 228 243 248 263 401 560 565 590 620 628 696 856 3837", "atoms_Å": "W 0.000 0.000 0.000; F 1.019 -0.310 -1.544; F 1.474 0.918 0.817; F -1.107 0.430 1.452; F -1.469 -0.983 -0.797; F -0.579 1.666 -0.822; O 0.564 -1.667 0.809; H -0.017 -2.396 0.565"}}], "notes_on_the_results": {"doubts": ["CCSD(T) is unsure, since its triples move it by 0.63 eV for e⁻ + WF5(OH) → WF4(OH)⁻ + F.", "The methods disagree on the spin of WF4(OH)⁻: the singlet is lower in r²SCAN-D4, by up to 0.03 eV. The relaxed WF4(OH)⁻ is taken as the triplet in every method."]}, "run_times": ["ωB97X-D3(BJ) relaxations of a neutral species, with its vibrations, and its single points in four functionals and with spin–orbit coupling, and its ions at that structure, its Hartree–Fock orbitals and its dipole in small fields, in PySCF, 3 runs (6 to 8 atoms): 899 to 1,110 s each on 8 vCPUs (AMD EPYC).", "CCSD(T) in a quadruple-zeta basis, in PySCF, 18 runs (6 to 8 atoms): 224 to 6,086 s each on 32 vCPUs (AMD EPYC, Intel Xeon).", "search over the ions' shapes, conformers and spins, with the learned potential OrbMol-v2, 3 runs (6 to 8 atoms): 26 to 48 s each on 4 vCPUs (AMD EPYC, Intel Xeon).", "ωB97X-D3(BJ) relaxations of a cation, with its vibrations, and its single points in four functionals and with spin–orbit coupling, in PySCF, 3 runs (6 to 8 atoms): 441 to 1,245 s each on 8 vCPUs (AMD EPYC).", "ωB97X-D3(BJ) relaxations of an anion, with its vibrations, and its single points in four functionals and with spin–orbit coupling, in PySCF, 3 runs (6 to 8 atoms): 1,349 to 1,908 s each on 8 vCPUs (AMD EPYC).", "ωB97X-D3(BJ) relaxations of a neutral species, with its vibrations, and its single points in four functionals and with spin–orbit coupling, and its ions at that structure, its Hartree–Fock orbitals and its dipole in small fields, in PySCF, 2 runs (1 to 2 atoms): 14 to 21 s each on 4 vCPUs (AMD EPYC).", "CCSD(T) in a quadruple-zeta basis, in PySCF, 6 runs (1 to 2 atoms): 7 to 8 s each on 4 vCPUs (AMD EPYC).", "ωB97X-D3(BJ) relaxations of a cation, with its vibrations, and its single points in four functionals and with spin–orbit coupling, in PySCF, 2 runs (1 to 2 atoms): 10 to 16 s each on 4 vCPUs (AMD EPYC).", "ωB97X-D3(BJ) relaxations of an anion, with its vibrations, and its single points in four functionals and with spin–orbit coupling, in PySCF, 2 runs (1 to 2 atoms): 13 to 16 s each on 4 vCPUs (AMD EPYC)."]}